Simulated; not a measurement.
{"formula": "Na2LiCe3S6", "space_group": "C2/m", "property": "relaxed structure and formation energy", "method": {"name": "r²SCAN", "program": "dft", "known_error": "On compounds other than oxides and halides in our tests, it missed measured formation enthalpies by 0.06 eV per atom and volumes by 1.6% on average. Its competing phases and elements may have used any of our builds. Put on one zero, their energies agreed within 0.13 meV per atom in nine of ten, but about one magnetic run in fifty ended in another state."}, "notes": ["A learned potential took the relaxation's first steps, and DFT finished it. No distortion of lower symmetry was looked for, except any that an order of spins or orbitals brings, so the crystal may be unstable against one.", "The hull is built from a list of measured and predicted phases of these elements, in the same method. Most of those were relaxed by a learned potential and then loosely by DFT, which in a few left the potential's cell as it was.", "A label such as Ce1 counts that element's sites, in the structure's order.", "The formation energy is relative to bcc Na, bcc Li, fcc Ce and orthorhombic S₈.", "Our list of phases has no other structure of this formula, so none was compared.", "r²SCAN leaves the 4f electron of trivalent Ce at the Fermi level, which can make an insulator a metal. A partly filled 4f shell has several states in r²SCAN, and a calculation can end in one that is up to 0.1 eV per atom above the lowest.", "Beside the open 4f shell of trivalent Ce, Eu or Yb, the gap in r²SCAN usually opens at the 4f levels, and was 4 to 8 times too narrow in our tests on five oxides.", "r²SCAN can choose the wrong magnetic order, or give one to a crystal that really has none.", "The moment on Ce is the spin alone, without the orbital moment, which opposes the spin and is usually larger."], "caution": "Some of these results are doubtful; see the notes after them.", "structure": {"cell": {"a": 7.193, "b": 12.457, "c": 6.91, "beta": 110.31}, "sites": [["Na", "4g", 0, 0.3335, 0], ["Li", "2a", 0, 0, 0], ["Ce", "2d", 0, 0.5, 0.5], ["Ce", "4h", 0, 0.1669, 0.5], ["S", "4i", 0.2427, 0, 0.741], ["S", "8j", 0.2492, 0.3354, 0.7412]], "relaxed_in": "r²SCAN", "before_relaxation": {"source": "a calculated one from the Alexandria database", "space_group": "C2/m", "cell": {"a": 7.126, "b": 12.34, "c": 6.921, "beta": 110.09}, "sites": [["Na", "4g", 0, 0.3336, 0], ["Li", "2a", 0, 0, 0], ["Ce", "2d", 0, 0.5, 0.5], ["Ce", "4h", 0, 0.1673, 0.5], ["S", "4i", 0.2411, 0, 0.7392], ["S", "8j", 0.2495, 0.336, 0.7401]]}}, "values": {"formation_energy_eV_per_atom": -2.073, "energy_above_hull_meV_per_atom": 19, "cohesive_energy_eV_per_atom": 4.85, "band_gap_eV": 0.78, "gap_is_direct": false, "least_direct_gap_eV": 0.8, "density_g_per_cm3": 3.81, "volume_Å3_per_atom": 24.19, "magnetic_order": "ferromagnetic", "kind_of_order_is_decided_in_this_method": false, "net_moment_μB_per_formula_unit": 3.0, "dimensions_of_bonding": 3, "is_polar": false, "nearest_neighbours_Å": {"Ce–S": 2.85, "Li–S": 2.9, "Na–S": 2.94}, "neighbours": {"Na": "6 S at 2.94 Å [NaS₆ octahedron]", "Li": "6 S at 2.90 Å [LiS₆ octahedron]", "Ce1": "6 S (4 at 2.85 and 2 at 2.89 Å) [CeS₆ octahedron, angles 86 to 94°]", "Ce2": "6 S (4 at 2.85 and 2 at 2.89 Å) [CeS₆ octahedron, angles 86 to 94°]", "S1": "3 Ce (2 at 2.85 and 1 at 2.89 Å), 1 Li at 2.90 Å and 2 Na at 2.94 Å", "S2": "3 Ce (2 at 2.85 and 1 at 2.89 Å), 1 Li at 2.90 Å and 2 Na at 2.94 Å"}, "lowest_mixture_of_other_formulas": [{"formula": "NaCeS2", "space_group": "R-3m", "share_of_atoms": 0.667, "formation_energy_eV_per_atom": -2.094, "structure_is_from": "the Materials Project"}, {"formula": "LiCeS2", "space_group": "Pnma", "share_of_atoms": 0.333, "formation_energy_eV_per_atom": -2.09, "structure_is_by_analogy": true}], "energy_above_that_mixture_meV_per_atom": 19}, "notes_on_the_results": {"notes": ["The lowest orders that were compared lie within 1 meV per magnetic atom of each other, so in this method the crystal would order only below about 10 K, if at all, unless other pairs of spins couple more strongly.", "Through its 6 S, Na shares edges with 3 Na, 3 Li and 6 Ce, and corners with 6 Ce. Through its 6 S, Li shares edges with 6 Na and 6 Ce, and corners with 6 Ce. Through its 6 S, each Ce shares edges with 4 Na, 2 Li and 6 Ce, and corners with 4 Na and 2 Li.", "The magnetic order is undecided, since the lowest states are too close to rank with confidence.", "The gap depends on the order: in r²SCAN and on the same k-points, another state, with opposed spins and no net moment, has a gap that is 0.08 eV wider.", "The band gap is indirect, from the zone-boundary point k = (0, 0, 0.5) to the zone-boundary point k = (0.5, 0.5, −0.5). Both edges of the gap belong to the majority spin. The least direct gap within one spin lies at the zone-boundary point k = (0.5, 0.5, −0.5). Here k is in the reciprocal axes of the conventional cell."]}, "run_times": {"relaxation_and_ground_state": ["The learned potential PET-MAD, first guess at the structure, which DFT may not use (12 atoms): 11 s on 4 vCPUs (AMD EPYC).", "r²SCAN single point (12 atoms, 36 k-points, spin-polarised): 98 s on 4 vCPUs (Intel Xeon).", "r²SCAN single point, 13 runs (spin-polarised): from 10 s (24 atoms, 40 k-points, light settings) to 2.8 min (12 atoms, 80 k-points, light settings) on 16 vCPUs, summing to 9.0 min.", "r²SCAN relaxation, 6 runs (spin-polarised): from 93 s (12 atoms, 135 k-points, 2 steps) to 15 min (12 atoms, 160 k-points, 6 steps) on 16 vCPUs (Intel Xeon), summing to 33 min.", "r²SCAN single point (12 atoms, 80 k-points, light settings): 15 s on 4 vCPUs (Intel Xeon).", "r²SCAN single point, 4 runs (24 atoms, 40 k-points, spin-polarised, light settings): 11 to 18 s each on 16 vCPUs, summing to 59 s.", "r²SCAN relaxation, with its SCF unconverged (12 atoms, 160 k-points, spin-polarised): 2.6 min on 16 vCPUs (AMD EPYC).", "r²SCAN single point with band energies, 2 runs (12 atoms, 160 k-points, spin-polarised): 1.7 min (bands at 49 k-points) and 1.8 min (bands at 147 k-points) on 16 vCPUs (Intel Xeon).", "Together these used 13 vCPU-hours."]}}